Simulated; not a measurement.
{"material": "Cd(0001) on TaSi₂(11−21) (C40 structure)", "family": "metal films on silicides and a germanide", "design": {"metal": "Cd(0001)", "substrate": "TaSi2(11-21)"}, "interface": "Cd(0001) on TaSi₂(11−21) (C40 structure)", "metal_structure": "hcp", "model": "A clean film on a clean face, at 0 K. It is strained to a common cell with at least six of its atoms to a layer, and never to a smaller one or a multiple of that, even where the two lattices match, so it usually meets the face at many different sites. The work of adhesion is the work to part them, or twice the metal's surface energy if that is less. The contact angle follows from it by the Young–Dupré equation.", "method": "r²SCAN+rVV10 with PAW at 450 eV, in the DFT code. The learned potential PET-MAD searched for the face's reconstruction and the film's placing, and DFT relaxed the lowest that it found, with the ceramic's lower half held and the film's outer layers rigid. There is no dipole correction. The metal's surface energy is for the film's own strain, by r²SCAN+rVV10, with its own PAW datasets and a smooth cutoff centred on 390 eV. The crystal was strained in the plane as the film is, and its planes' spacing was relaxed. A slab of eight such planes, with one cell in the plane and so no room to reconstruct, was relaxed along its normal, and counted from that crystal. Left free, its planes had moved sideways by under 0.5 Å. With no strain that method gives 0.46 J/m², against 0.46 at 450 eV in the DFT code. Each material's crystal, the ceramic's surface energy and an insulator's band edges were calculated once beforehand, and aren't among this design's timed runs. The crystals and edges are from the DFT code, and a surface energy whose method isn't given above is from the DFT code.", "check_against_measurements": {"summary": "No measurement of wetting was found for these crystals, so the values are unchecked. On insulating oxides and halides, the same method's changes were 0.73 J/m² off, against 0.84 for predicting none.", "properties": {}}, "caution": "Some of these results are doubtful; see the notes after them.", "work_of_adhesion_J_per_m2": 1.02, "work_to_part_J_per_m2": 1.71, "work_to_part_before_sides_relax_J_per_m2": 1.87, "work_to_part_by_PET_MAD_J_per_m2": 1.38, "given_back_as_sides_relax_J_per_m2": {"film": 0.08, "ceramic": 0.08}, "contact_angle_degrees": 0, "metal_surface_energy_J_per_m2": 0.51, "ceramic_surface_energy_mean_of_both_faces_J_per_m2": 2.35, "first_layer_above_highest_ceramic_atom_angstrom": 2.28, "first_layer_to_nearest_ceramic_atom": {"Cd–Si": {"least_angstrom": 2.65, "mean_angstrom": 2.83, "film_atoms": 7, "film_atoms_near_the_least": 5, "near_means_within_angstrom": 0.35}, "Cd–Ta": {"least_angstrom": 2.95, "mean_angstrom": 3.15, "film_atoms": 7, "film_atoms_near_the_least": 4, "near_means_within_angstrom": 0.35}}, "in_the_top_angstrom_of_a_cell_of_the_bare_face": "6 Si and 3 Ta", "area_angstrom2": 57.6, "film_principal_strains": [0.0511, 0.0254], "angle_as_laid_between_film_shortest_in_plane_bond_and_face_shortest_repeat_degrees": 19.2, "k_mesh": [4, 4, 1], "crystals": ["TaSi₂ is indexed in P6422, with a = 4.767 Å, c = 6.556 Å, as DFT relaxed it. It started from the Crystallography Open Database's entry 1532207, which PET-MAD relaxed first."], "structure_relaxed_by_PET_MAD": {"cell_angstrom": [[3.901, 7.105, 0.0], [-8.105, 0.0, 0.0], [0.0, 0.0, 28.691]], "elements": ["Si", "Ta", "Si", "Ta", "Si", "Si", "Si", "Ta", "Si", "Si", "Ta", "Si", "Ta", "Si", "Si", "Si", "Ta", "Si", "Si", "Ta", "Si", "Ta", "Si", "Si", "Si", "Ta", "Si", "Si", "Ta", "Si", "Ta", "Si", "Si", "Si", "Ta", "Si", "Cd", "Cd", "Cd", "Cd", "Cd", "Cd", "Cd", "Cd", "Cd", "Cd", "Cd", "Cd", "Cd", "Cd", "Cd", "Cd", "Cd", "Cd", "Cd", "Cd", "Cd", "Cd", "Cd", "Cd", "Cd", "Cd", "Cd", "Cd"], "positions_angstrom": [[-1.431, 4.74, 5.5], [0.03, 2.428, 5.718], [-6.653, 0.162, 5.658], [1.06, 5.326, 5.982], [-4.109, 0.518, 5.812], [-5.607, 3.129, 5.872], [-2.431, 2.537, 6.167], [-3.832, 4.926, 6.389], [-1.007, 0.098, 6.205], [-6.672, 1.582, 7.733], [-1.391, 6.362, 7.795], [-0.016, 4.035, 7.862], [-4.177, 2.273, 8.046], [1.133, 6.946, 8.087], [2.431, 4.708, 8.165], [-3.903, 6.522, 8.469], [-1.067, 1.767, 8.523], [-2.434, 4.117, 8.577], [0.009, 5.575, 9.975], [1.41, 3.214, 10.024], [-5.275, 0.917, 10.062], [2.464, 6.232, 10.428], [-4.194, 3.81, 10.394], [-2.86, 1.565, 10.374], [-1.093, 3.383, 10.681], [-2.474, 5.734, 10.753], [0.359, 0.97, 10.791], [-5.27, 2.405, 12.226], [-3.906, 0.103, 12.28], [1.394, 4.826, 12.306], [-2.807, 3.131, 12.588], [-4.234, 5.374, 12.642], [-1.447, 0.804, 12.572], [-6.511, 0.286, 12.879], [0.33, 2.599, 12.894], [-0.997, 4.924, 12.912], [-6.284, 6.785, 15.006], [-1.071, 6.324, 15.25], [-3.554, 8.03, 15.377], [2.495, 10.211, 15.342], [-0.244, 9.073, 15.003], [-2.685, 10.922, 15.307], [-3.805, 4.916, 15.225], [-4.538, 6.751, 17.809], [-7.372, 5.758, 17.725], [-1.59, 7.88, 17.745], [-3.982, 9.838, 17.93], [1.278, 8.78, 17.756], [-1.056, 10.827, 17.81], [-2.116, 4.806, 17.787], [-6.233, 7.109, 20.406], [-1.001, 6.094, 20.406], [-3.36, 8.124, 20.406], [2.386, 10.154, 20.406], [-0.487, 9.139, 20.406], [-2.846, 11.169, 20.406], [-3.874, 5.079, 20.406], [-4.489, 6.77, 23.192], [-7.362, 5.755, 23.192], [-1.616, 7.785, 23.192], [-3.975, 9.815, 23.192], [1.257, 8.8, 23.192], [-1.102, 10.83, 23.192], [-2.13, 4.74, 23.192]]}, "structure_relaxed_by_DFT": {"cell_angstrom": [[3.901, 7.105, 0.0], [-8.105, 0.0, 0.0], [0.0, 0.0, 28.691]], "elements": ["Si", "Ta", "Si", "Ta", "Si", "Si", "Si", "Ta", "Si", "Si", "Ta", "Si", "Ta", "Si", "Si", "Si", "Ta", "Si", "Si", "Ta", "Si", "Ta", "Si", "Si", "Si", "Ta", "Si", "Si", "Ta", "Si", "Ta", "Si", "Si", "Si", "Ta", "Si", "Cd", "Cd", "Cd", "Cd", "Cd", "Cd", "Cd", "Cd", "Cd", "Cd", "Cd", "Cd", "Cd", "Cd", "Cd", "Cd", "Cd", "Cd", "Cd", "Cd", "Cd", "Cd", "Cd", "Cd", "Cd", "Cd", "Cd", "Cd"], "positions_angstrom": [[-1.431, 4.74, 5.5], [0.03, 2.428, 5.718], [-6.653, 0.162, 5.658], [1.06, 5.326, 5.982], [-4.109, 0.518, 5.812], [-5.607, 3.129, 5.872], [-2.431, 2.537, 6.167], [-3.832, 4.926, 6.389], [-1.007, 0.098, 6.205], [-6.672, 1.582, 7.733], [-1.391, 6.362, 7.795], [-0.016, 4.035, 7.862], [-4.177, 2.273, 8.046], [1.133, 6.946, 8.087], [2.431, 4.708, 8.165], [-3.903, 6.522, 8.469], [-1.067, 1.767, 8.523], [-2.434, 4.117, 8.577], [0.012, 5.57, 10.0], [1.413, 3.22, 10.034], [-5.262, 0.909, 10.078], [2.474, 6.22, 10.46], [-4.184, 3.807, 10.425], [-2.857, 1.571, 10.401], [-1.086, 3.385, 10.68], [-2.456, 5.728, 10.787], [0.376, 0.96, 10.799], [-5.264, 2.407, 12.278], [-3.895, 0.08, 12.259], [1.419, 4.81, 12.368], [-2.764, 3.119, 12.592], [-4.226, 5.365, 12.671], [-1.43, 0.757, 12.604], [-6.461, 0.322, 12.881], [0.32, 2.595, 12.876], [-0.968, 4.915, 12.938], [-6.258, 6.832, 15.053], [-1.04, 6.297, 15.269], [-3.456, 8.066, 15.368], [2.517, 10.196, 15.322], [-0.254, 9.083, 15.01], [-2.647, 10.966, 15.233], [-3.759, 4.942, 15.244], [-4.532, 6.768, 17.739], [-7.378, 5.747, 17.712], [-1.575, 7.885, 17.755], [-3.969, 9.84, 17.87], [1.286, 8.792, 17.75], [-1.078, 10.841, 17.754], [-2.112, 4.776, 17.758], [-6.235, 7.12, 20.322], [-1.002, 6.105, 20.322], [-3.362, 8.135, 20.322], [2.384, 10.165, 20.322], [-0.489, 9.15, 20.322], [-2.848, 11.18, 20.322], [-3.876, 5.09, 20.322], [-4.491, 6.782, 23.108], [-7.364, 5.767, 23.108], [-1.618, 7.797, 23.108], [-3.977, 9.827, 23.108], [1.255, 8.812, 23.108], [-1.104, 10.842, 23.108], [-2.132, 4.752, 23.108]]}, "work_of_adhesion_is_capped": "The calculated work to part is larger than the metal's own work of cohesion, so the work of adhesion is the latter. The work to part is the interface's, and a margin of under about 0.1 J/m² doesn't settle which would break first.", "notes_on_the_results": {"warnings": ["To fit the cell, the film's area is enlarged by over 5%. The metal's surface energy is that strained film's. The comparison with measurements used unstrained ones, so it doesn't test this one.", "The work to part, the contact angle and any cap on the work of adhesion are the strained film's too. A thick film or a drop would shed the strain, and its values would need a less strained cell."]}, "run_times": ["search of a film's placings with PET-MAD (64 atoms): 103 s on 16 vCPUs (AMD EPYC).", "r²SCAN+rVV10 relaxation of a slab, 5 runs (28 to 64 atoms): 58 to 137 s each on 16 vCPUs (AMD EPYC, Intel Xeon).", "r²SCAN+rVV10 relaxation of a metal's crystal and slab, 4 runs (2 to 8 atoms): 20 to 97 s each on 16 vCPUs (AMD EPYC, Intel Xeon)."]}